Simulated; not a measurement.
{"formula": "C12H20Cl2CuN4O12", "space_group": "P-1", "property": "electric field gradients and quadrupole couplings", "method": {"name": "r²SCAN+rVV10", "program": "dft", "known_error": "In our tests on 74 crystals, none a known magnet or with a U, 83 quadrupole couplings lay typically 10% from the measured ones, but small ones can be far off, and in four salts with nearly degenerate d orbitals Fe's Mössbauer splittings were mostly 1.6 to 3 times too large."}, "notes": ["The gradients are for atoms at rest. Vzz is the tensor's principal value of largest size. A coupling is the size of eQVzz/h, for the isotope's tabulated quadrupole moment Q (Stone, IAEA, INDC(NDS)-0833, 2021). A site's number counts its element's sites in the structure's order.", "The gradients are those of the magnetic state, whose order, uneven filling of the orbitals or slight distortion can give a site a gradient or an asymmetry that the structure's symmetry forbids. Where it makes a site's atoms differ, the largest is given. An NQR line leaves out the hyperfine field of that order, which would split it.", "Our tests had no ²H, and no ¹⁴N in a molecule. Where water or a CH₃, NH₃ or NH₄ group turns, a measured coupling is an average, and can be far smaller.", "The remaining notes are on the crystal's structure and ground state.", "Without a U, the gap in r²SCAN+rVV10 of a compound with moments on an open d shell can be several times too narrow.", "r²SCAN+rVV10 can choose the wrong magnetic order, or give one to a crystal that really has none."], "caution": "Some of these results are doubtful; see the notes after them.", "values": {"sites": {"N1": {"Vzz_1e21_V_per_m2": 9.54, "asymmetry": 0.53, "isotope": "14N", "quadrupole_coupling_size_MHz": 4.71, "highest_NQR_line_MHz": 4.17}, "N2": {"Vzz_1e21_V_per_m2": 9.76, "asymmetry": 0.38, "isotope": "14N", "quadrupole_coupling_size_MHz": 4.82, "highest_NQR_line_MHz": 4.07}, "H1": {"Vzz_1e21_V_per_m2": 2.6, "asymmetry": 0.09, "isotope": "2H", "quadrupole_coupling_size_MHz": 0.179, "highest_NQR_line_MHz": 0.138}, "H2": {"Vzz_1e21_V_per_m2": 2.64, "asymmetry": 0.09, "isotope": "2H", "quadrupole_coupling_size_MHz": 0.182, "highest_NQR_line_MHz": 0.141}, "H3": {"Vzz_1e21_V_per_m2": 2.73, "asymmetry": 0.04, "isotope": "2H", "quadrupole_coupling_size_MHz": 0.188, "highest_NQR_line_MHz": 0.143}, "H4": {"Vzz_1e21_V_per_m2": 2.79, "asymmetry": 0.04, "isotope": "2H", "quadrupole_coupling_size_MHz": 0.193, "highest_NQR_line_MHz": 0.147}, "H5": {"Vzz_1e21_V_per_m2": 2.55, "asymmetry": 0.09, "isotope": "2H", "quadrupole_coupling_size_MHz": 0.176, "highest_NQR_line_MHz": 0.136}, "H6": {"Vzz_1e21_V_per_m2": 2.59, "asymmetry": 0.1, "isotope": "2H", "quadrupole_coupling_size_MHz": 0.179, "highest_NQR_line_MHz": 0.138}, "H7": {"Vzz_1e21_V_per_m2": 2.75, "asymmetry": 0.04, "isotope": "2H", "quadrupole_coupling_size_MHz": 0.19, "highest_NQR_line_MHz": 0.144}, "H8": {"Vzz_1e21_V_per_m2": 2.77, "asymmetry": 0.04, "isotope": "2H", "quadrupole_coupling_size_MHz": 0.191, "highest_NQR_line_MHz": 0.145}, "H9": {"Vzz_1e21_V_per_m2": 2.7, "asymmetry": 0.03, "isotope": "2H", "quadrupole_coupling_size_MHz": 0.187, "highest_NQR_line_MHz": 0.141}, "H10": {"Vzz_1e21_V_per_m2": 2.74, "asymmetry": 0.06, "isotope": "2H", "quadrupole_coupling_size_MHz": 0.19, "highest_NQR_line_MHz": 0.145}, "Cu": {"Vzz_1e21_V_per_m2": -9.61, "asymmetry": 0.04, "Vzz_axis": "at 89° to its shortest bond (to N)", "isotope": "63Cu", "quadrupole_coupling_size_MHz": 51.1, "highest_NQR_line_MHz": 25.6}, "C1": {"Vzz_1e21_V_per_m2": 4.2, "asymmetry": 0.51}, "C2": {"Vzz_1e21_V_per_m2": 4.55, "asymmetry": 0.3}, "C3": {"Vzz_1e21_V_per_m2": 3.92, "asymmetry": 0.32}, "C4": {"Vzz_1e21_V_per_m2": 1.4, "asymmetry": 0.4}, "C5": {"Vzz_1e21_V_per_m2": 4.12, "asymmetry": 0.4}, "C6": {"Vzz_1e21_V_per_m2": 1.35, "asymmetry": 0.59}, "O1": {"Vzz_1e21_V_per_m2": 21.8, "asymmetry": 0.99, "isotope": "17O", "quadrupole_coupling_size_MHz": 13.5, "highest_NQR_line_MHz": 3.58}, "O2": {"Vzz_1e21_V_per_m2": 19.4, "asymmetry": 0.04, "isotope": "17O", "quadrupole_coupling_size_MHz": 12.0, "highest_NQR_line_MHz": 3.61}, "O3": {"Vzz_1e21_V_per_m2": 20.0, "asymmetry": 0.04, "isotope": "17O", "quadrupole_coupling_size_MHz": 12.4, "highest_NQR_line_MHz": 3.71}, "O4": {"Vzz_1e21_V_per_m2": 19.6, "asymmetry": 0.04, "isotope": "17O", "quadrupole_coupling_size_MHz": 12.1, "highest_NQR_line_MHz": 3.63}, "O5": {"Vzz_1e21_V_per_m2": 19.5, "asymmetry": 0.01, "isotope": "17O", "quadrupole_coupling_size_MHz": 12.1, "highest_NQR_line_MHz": 3.62}, "O6": {"Vzz_1e21_V_per_m2": -24.2, "asymmetry": 0.85, "isotope": "17O", "quadrupole_coupling_size_MHz": 15.0, "highest_NQR_line_MHz": 4.06}, "Cl": {"Vzz_1e21_V_per_m2": 0.76, "asymmetry": 0.19, "isotope": "35Cl", "quadrupole_coupling_size_MHz": 1.5, "highest_NQR_line_MHz": 0.755}}}, "structure": {"cell": {"a": 6.904, "b": 8.054, "c": 9.38, "alpha": 89.57, "beta": 71.03, "gamma": 74.75}, "sites": [["N", "2i", 0.1593, 0.1661, 0.0321], ["N", "2i", 0.2564, 0.8724, 0.8381], ["H", "2i", 0.0279, 0.1557, 0.3197], ["H", "2i", 0.1166, 0.6239, 0.6446], ["H", "2i", 0.2243, 0.4732, 0.9353], ["H", "2i", 0.402, 0.3892, 0.0332], ["H", "2i", 0.3715, 0.9392, 0.1981], ["H", "2i", 0.4451, 0.0963, 0.7015], ["H", "2i", 0.4206, 0.7042, 0.4887], ["H", "2i", 0.4332, 0.1914, 0.4324], ["H", "2i", 0.4414, 0.4031, 0.3931], ["H", "2i", 0.5003, 0.3723, 0.832], ["Cu", "1a", 0, 0, 0], ["C", "2i", 0.0718, 0.7389, 0.7211], ["C", "2i", 0.2696, 0.7844, 0.7206], ["C", "2i", 0.3176, 0.2, 0.9312], ["C", "2i", 0.3648, 0.3693, 0.931], ["C", "2i", 0.4662, 0.0628, 0.8101], ["C", "2i", 0.465, 0.7224, 0.5877], ["O", "2i", 0.0421, 0.309, 0.137], ["O", "2i", 0.1284, 0.341, 0.708], ["O", "2i", 0.1152, 0.8223, 0.1845], ["O", "2i", 0.1244, 0.1028, 0.5639], ["O", "2i", 0.1639, 0.6419, 0.3766], ["O", "2i", 0.4528, 0.8923, 0.8396], ["Cl", "2i", 0.0053, 0.7544, 0.3236]], "relaxed_in": "r²SCAN+rVV10", "starting_structure": "a measured one from the Crystallography Open Database"}, "ground_state": {"method": "r²SCAN+rVV10", "program": "dft", "energy_above_hull_meV_per_atom": 672, "magnetic_order": "ferromagnetic", "kind_of_order_is_decided_in_this_method": false}, "notes_on_the_results": {"notes": ["By Löwdin's projections, Cu's d orbitals hold 9.34 electrons, and dxy + dx²−y² − (dxz + dyz)/2 − dz² is −0.53, with z along the axis of Vzz. These counts move charge from anions to cations, so they compare only between sites with like neighbours, and to about 0.03 electron. A positive imbalance makes Vzz more positive, but uneven p orbitals, which aren't counted, often outweigh it.", "Where the asymmetry is near 1, Vzz's sign and axis say little.", "The remaining notes are on the crystal's structure and ground state.", "The magnetic order is undecided, since the lowest states are too close to rank with confidence."]}, "run_times": {"this_property": ["r²SCAN+rVV10 single point with electric field gradients (51 atoms, 96 k-points, spin-polarised): 2.0 min on 16 vCPUs (Intel Xeon).", "r²SCAN+rVV10 single point (51 atoms, 96 k-points, spin-polarised): 2.8 min on 16 vCPUs (Intel Xeon).", "Together these used 76 vCPU-minutes."]}}